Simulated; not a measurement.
{"formula": "HfCrSi", "space_group": "P-62m", "property": "optical response and colour of a metal", "method": {"name": "r²SCAN", "program": "dft", "known_error": "In our tests on 21 metals, its reflectance near 633 nm missed the measured one by 4 percentage points in the median, but by 19 to 28 in copper, TiN and AuAl₂, and in an earlier test by 38 in VN."}, "notes": ["The spectrum is that of independent particles, without local fields or spin–orbit coupling. The free electrons' damping isn't calculated, but taken as 0.1 eV. The transitions between bands are smeared by 0.1 eV, and their lifetimes, which would smooth peaks and dips, are left out.", "A reflectance is a flat surface's at normal incidence, and the colour is that of its mirror reflection in daylight. They and ε are means over polarisations. The film is free-standing and has that mean ε, and the sunlight is AM1.5G. The sphere is far smaller than the wavelength, and a value for a range is a mean over photon energy.", "These are the figures of the magnetic order that is given, and can change much with that order. The plasma energy and colour can be far off if the moments are false.", "The lowest plasmon is taken as the first energy at which ε₁ rises through zero with an ε₂ under 2, or under 5 if that zero is sharp. The strongest peak of energy loss can lie far higher. Over 8 eV ε₁ often grazes zero, so the plasmon can be many eV wide, and another zero could have counted. Its energy hasn't been tested against measurement.", "The remaining notes are on the crystal's structure and ground state.", "r²SCAN puts the magnetic metals Cr, Fe and Co too low in energy beside many of their compounds, so one that has been made can seem unstable, most of all where that element is among its competing phases.", "r²SCAN can give a metal moments that are too large, or that the real one lacks, and can choose the wrong order."], "caution": "The crystal's structure or ground state is in some doubt; see the notes after the results.", "values": {"unscreened_plasma_energy_of_free_electrons_eV": 2.93, "least_unscreened_plasma_energy_over_polarisations_eV": 1.53, "polarisation_of_plasmon_and_onset": "along c", "lowest_plasmon_eV": 18.93, "interband_onset_eV": null, "reflectance_percent": {"450 nm": 48, "550 nm": 51, "633 nm": 53, "650 nm": 54}, "permittivity_at_633_nm": {"ε1": 5.0, "ε2": 24}, "interband_ε2": {"0.5 eV": 46, "0.75 eV": 32, "1 eV": 24, "1.25 eV": 20, "1.5 eV": 24, "2 eV": 24, "3 eV": 16, "5 eV": 9.8}, "colour_CIELAB": {"L*": 77, "a*": 1, "b*": 4, "C*": 4}, "sunlight_absorbed_by_an_opaque_piece_percent": 46, "daylight_through_a_10_nm_film_percent": 22, "width_of_hyperbolic_range_eV": 0.0, "absorption_of_a_small_sphere_in_water_um2_per_um3": {"400 to 700 nm": 13, "700 to 1350 nm": 4.5}, "mean_interband_ε2_from_800_to_2500_nm": 27}, "structure": {"cell": {"a": 6.691, "c": 3.614}, "sites": [["Hf", "3f", 0.4099, 0, 0], ["Cr", "3g", 0.7564, 0, 0.5], ["Si", "1a", 0, 0, 0], ["Si", "2d", "1/3", "2/3", 0.5]], "relaxed_in": "r²SCAN", "starting_structure": "a calculated one from the Open Quantum Materials Database"}, "ground_state": {"method": "r²SCAN", "program": "dft", "energy_above_hull_meV_per_atom": 22, "magnetic_order": "ferromagnetic"}, "notes_on_the_results": {"notes": ["The free electrons' plasma energy is 2.93 eV (1.5 across c and 4.6 along c). The plasmon is given for light polarised along c, where the crystal conducts best. That polarisation's ε₁ first rises through zero at 1.27 eV, but with an ε₂ of 15 that is too damped to count as a plasmon. The lowest zero that is sharp, or has little loss, is the plasmon at 18.93 eV.", "Up to 8 eV, the mean ε₂ of the transitions between bands has local peaks of 46 at 0.5 eV and 28 at 1.7 eV. For light polarised along c, the ε₂ of the transitions between bands is already over 1 at 0.3 eV, the lowest energy that is looked at, so no onset is given. A clear window, in which it stays under 1 just above the plasmon, is looked for only where the plasmon lies under 5 eV.", "At 633 nm, depending on the polarisation, it reflects 56% across c and 49% along c, a contrast of 7 points.", "The absorption of a small sphere of it in water has no strong, clear peak between 0.5 and 5 eV, but rises to 47 μm² per μm³ by 5 eV. The sphere's plasmon needs ε₁ near −3.5 and a small ε₂.", "From 5.03 eV to 6.15 eV, ε₁ is negative for one polarisation and positive for another, and that is the widest of several such stretches. But to count as hyperbolic it has to be larger in size than ε₂ in both, and no such range is 0.05 eV wide. Within that stretch it comes nearest at 5.45 eV, where ε is 1.4 + 7.1i across c and −1.6 + 8.2i along c.", "The remaining notes are on the crystal's structure and ground state.", "The crystal lies 22 meV per atom above another structure of this formula, one built by analogy with a form of HfVSi, in space group P4/nmm.", "Another structure of this formula, one from the Materials Project in space group Pnma, lies 11 meV per atom below the crystal."]}, "run_times": {"this_property": ["r²SCAN single point with independent-particle optics (9 atoms, 896 k-points, 144 bands, k·p interpolation between the k-points, spin-polarised): 4.0 min on 4 vCPUs (AMD EPYC)."]}}